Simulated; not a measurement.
{"formula": "ZnAlF5", "space_group": "C2/c", "property": "effective masses", "method": {"name": "r²SCAN without spin–orbit coupling or phonons, as the bare bands' conductivity masses, averaged over each edge's carriers at 300 K", "program": "The DFT code and BoltzTraP2 26.3.1", "known_error": "We have no test on bands as narrow as its holes', whose masses depend strongly on the functional, and whose real carriers often hop as small polarons, while in our tests the electrons' masses of 12 semiconductors were 8% off HSE06's."}, "notes": ["A carrier's mass is the harmonic mean over directions.", "The distance to the next band is the least at one k-point, among the states within 0.1 eV of the edge.", "Coordinates of k are in the reciprocal axes of the conventional cell.", "The remaining notes are on the crystal's structure and ground state.", "The gap of a halide in r²SCAN is typically 25 to 35% too narrow, by our tests."], "values": {"electron_mass_mₑ": 0.57, "electron_masses_by_direction_mₑ": {"at 3° from c": 0.55, "at 3° from the normal to the bc plane": 0.58, "along b": 0.59}, "electron_density_of_states_mass_mₑ": 0.57, "effective_density_of_conduction_states_at_300_K_per_cm3": 1.1e+19, "conduction_bottom_at": "Γ", "distance_to_the_next_conduction_band_eV": 2.72, "hole_mass_mₑ": 13, "hole_masses_by_direction_mₑ": {"along c": 5.8, "along b": 27, "normal to the bc plane": 39}, "hole_density_of_states_mass_mₑ": 18, "effective_density_of_valence_states_at_300_K_per_cm3": 1.9e+21, "valence_top_at": "zone-boundary point k = (0.5, 0.5, 0)", "distance_to_the_next_valence_band_eV": 0.0}, "structure": {"cell": {"a": 8.154, "b": 6.136, "c": 7.081, "beta": 115.64}, "sites": [["Zn", "4e", 0, 0.5063, 0.25], ["Al", "4a", 0, 0, 0], ["F", "4e", 0, 0.9592, 0.25], ["F", "8f", 0.0154, 0.2931, 0.4834], ["F", "8f", 0.2423, 0.0264, 0.1237]], "relaxed_in": "r²SCAN", "starting_structure": "a calculated one from the Alexandria database"}, "ground_state": {"method": "r²SCAN", "program": "dft", "energy_above_hull_meV_per_atom": 43, "magnetic_order": "none"}, "run_times": {"this_property": ["r²SCAN single point with band energies, 5 runs (14 atoms, 60 k-points): from 7 s (bands at 93 k-points) to 13 s (bands at 305 k-points) on 16 vCPUs (AMD EPYC), summing to 49 s.", "BoltzTraP2, band interpolation and Boltzmann transport (14 atoms, 6 bands, 536 irreducible k-points): 8 s on 4 vCPUs (AMD EPYC).", "Together these used 14 vCPU-minutes."]}}